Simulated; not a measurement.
{"formula": "CsSbSe2", "space_group": "P2_1/c", "property": "relaxed structure and ground state", "method": {"name": "optB86b-vdW", "program": "VASP 6.6.1", "in_general": "The crystal is relaxed with density functional theory in VASP, a plane-wave PAW code, using optB86b-vdW, a nonlocal van der Waals functional, with spin. DFT starts from a learned potential's guess (PET-MAD or PET-OMat) where that lies near the starting structure, and from the starting structure too where the guess goes far. A few collinear magnetic orders are tried wherever a moment survives, and the relaxation keeps the starting symmetry unless such an order lowers it. All this is at 0 K, for perfectly ordered crystals, without zero-point energy, spin–orbit coupling or a Hubbard U. VASP gives the energies, forces and stresses, and our own optimiser moves the atoms and the cell, with the stress corrected for the finite cutoff."}, "values": {"volume_Å3_per_atom": 35.13, "density_g_per_cm3": 4.88, "formation_energy_eV_per_atom": -0.743, "band_gap_eV": 1.15, "least_direct_gap_eV": 1.41, "magnetic_order": "none"}, "structure": {"cell": {"a": 7.556, "b": 10.152, "c": 7.512, "beta": 102.73}, "sites": [["Cs", "4e", 0.1644, 0.5588, 0.2867], ["Sb", "4e", 0.4113, 0.1697, 0.3688], ["Se", "4e", 0.1687, 0.249, 0.5429], ["Se", "4e", 0.3258, 0.5743, 0.7939]], "relaxed_in": "optB86b-vdW", "starting_structure": "a measured one from the Crystallography Open Database", "before_relaxation": {"space_group": "P2_1/c", "cell": {"a": 15.47, "b": 10.161, "c": 7.422, "beta": 102.07}, "sites": [["Cs", "4e", 0.1638, 0.061, 0.2057], ["Cs", "4e", 0.3268, 0.5705, 0.2808], ["Sb", "4e", 0.0443, 0.6689, 0.1373], ["Sb", "4e", 0.4498, 0.1643, 0.3532], ["Se", "4e", 0.0854, 0.0627, 0.7108], ["Se", "4e", 0.1523, 0.7426, 0.9416], ["Se", "4e", 0.3315, 0.2482, 0.0303], ["Se", "4e", 0.4061, 0.5771, 0.8084]]}}, "measured": ["Measured at an unlisted temperature: a = 15.470 Å, b = 10.161 Å, c = 7.422 Å and β = 77.93° (Doklady Akademii Nauk SSSR 252, 872, 1980; COD 1540205). The relaxed volume is 1.5% smaller. The relaxed crystal is more symmetric than the measured one: its cell's shape differs by strains of up to 2.1%, and its atoms are displaced by up to 0.22 Å. The measured crystal has twice as many atoms in its primitive cell."], "notes_on_the_results": {"notes": ["Relaxed CsSbSe₂: space group P2_1/c, 16 atoms in the primitive cell, 35.13 Å³ per atom, 4.88 g/cm³", "The crystal began in space group P2_1/c with 32 atoms in the primitive cell, and ended within 0.03 Å of this higher symmetry.", "Neighbours: Cs has 9 Se at 3.63 to 4.25 Å and 1 Sb at 3.82 Å. Sb has 4 Se at 2.59 to 3.01 Å [SbSe₄, with angles of 87 to 178°]. Se1 has 2 Sb at 2.60 and 2.84 Å (98° apart) and 4 Cs (2 at 3.63, 1 at 3.67 and 1 at 3.68 Å). Se2 has 2 Sb at 2.59 and 3.01 Å (92° apart) and 5 Cs at 3.74 to 4.25 Å.", "DFT ends in this structure both from the starting structure and from a learned potential's guess.", "Formation energy: −0.743 eV per atom, from bcc Cs (space group Im-3m), rhombohedral Sb (space group R-3m) and trigonal Se (space group P3_121).", "Magnetism: no moments survive from a start with parallel spins.", "Band gap (optB86b-vdW): 1.15 eV, indirect, from a point near k = (0, 0, 0.39) to the zone-boundary point k = (0.5, 0, 0). The least direct gap is 1.41 eV, at the zone-boundary point k = (0.5, 0, 0). Here k is in the reciprocal axes of the conventional cell."]}, "run_times": {"this_calculation": ["The learned potential PET-MAD, first guess at the structure, which DFT may not use (32 atoms): 12 s on 4 vCPUs (AMD EPYC).", "VASP, optB86b-vdW single point, 3 runs (spin-polarised, light settings): from 2.7 min to 5.2 min (both of those: 32 atoms, 4 k-points) on 32 vCPUs (AMD EPYC), summing to 11 min.", "The learned potential PET-OMat, finite-difference Hessian to precondition DFT's relaxation, 6 runs: from 9 s (16 atoms) to 16 s (32 atoms) on 4 vCPUs (AMD EPYC), summing to 74 s.", "VASP, optB86b-vdW relaxation, 6 runs: from 3.6 min (16 atoms, 8 k-points, 3 steps) to 25 min (32 atoms, 4 k-points, 6 steps) on 32 vCPUs, summing to 76 min.", "VASP, optB86b-vdW single point with band energies (16 atoms, 16 k-points, bands at 99 k-points): 6.7 min on 32 vCPUs (AMD EPYC).", "Together these used 50 vCPU-hours."]}}